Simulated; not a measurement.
{"property": "core-level binding energies and their shifts (XPS)", "surface": "bare RuAl(110)", "species": "thiophene (thiophene), after a reaction on the surface. Its S is bonded to 1 Al and 2 Ru of the surface; 1 of its C is bonded to 1 Al and 2 Ru of the surface; 1 of its C is bonded to 1 Ru of the surface; 2 of its C are each bonded to 1 Al and 1 Ru of the surface. It has rearranged. Within the adsorbate 1 S–C bond opened.", "structure_from": "r²SCAN+rVV10 in our DFT code relaxed it, after a search with a learned potential. That search was for the whole adsorbate and met this product on the way, so other products may lie lower, and the barrier to it wasn't calculated. In that functional it lies at -3.01 eV from the clean slab and the free adsorbate.", "series": ["Core levels of the products of the adsorption of aromatic rings on bare RuAl(110), changing the ring", "Core levels of the products of the adsorption of thiophene on bare silicides and aluminides, changing the compound"], "slab": "The slab was cut from the bulk crystal, with 4 atomic layers. The lowest 2 are held at the bulk's places. Here its cell has 32 Ru, 32 Al, 4 C, S and 4 H in all, on 1.00 nm², which makes 1.00 of the added species per nm².", "definition": "A binding energy is the energy that takes one electron out of that atom's core shell, with the other electrons relaxed and the nuclei held, as in the main line of an X-ray photoelectron spectrum (XPS). It counts from the Fermi level. For a shift from a gas, the clean face's work function is added. A shift is this line less the other, so that a positive one is a higher binding energy. Its initial-state part is the change in the depth of the shell's Kohn–Sham level without a hole, and its final-state part is the rest, which is negative where the hole is better screened. Satellites, multiplets and vibrations are left out.", "method": "Plane-wave PAW DFT in VASP 6.6.1, in r²SCAN, RPBE and PBEsol, all on that one structure, with a cutoff of 450 eV, real-space projectors, Gaussian smearing of 0.15 eV, a Γ-centred 3×3 mesh, and the Coulomb kernel cut off across the vacuum. The PAW files are Ru, Al_GW, C, S_GW and H. Each energy is the difference of two self-consistent total energies, with and without the hole (ΔSCF). The hole is spherical and has no spin, and the rest of the core is frozen. The runs have no spin. The electron goes to the Fermi level. Our own classical correction, for a charge and its mirror image with the calculated dipole, takes out the repulsion of the hole's periodic images. Charges are Bader's, from critic2, and count the hole's own. They're only a rough guide to a shift, since a hole makes its atom's basin swell, and the border between two atoms of one element moves easily. So a species' gain of Bader electrons overstates what the hole draws from the slab, most of all where its atom is bonded to the surface. A bond here is a distance within about 0.4 Å of the sum of two covalent radii.", "scale": "The calculation gives only differences, so each functional is made to match one measured line of each element, which no shift depends on: S 2p3/2 at 170.2 eV in H2S gas (as given by Jolly, 1980); C 1s at 290.84 eV in CH4 gas (as given by Wang and Chong, 2025); Ru 3d5/2 at 280 eV from the Fermi level in ruthenium (as given by the X-Ray Data Booklet); Al 2p3/2 at 72.7 eV from the Fermi level in aluminium (as given by Preobrajenski et al., 2021).", "known_errors": "Our lab check was on faces of metals, clean and with atoms or small molecules. r²SCAN missed 19 measured shifts of the substrate's own top atoms by 0.07 eV on average, or 20% of their mean size (RPBE by 0.06 eV and PBEsol by 0.06 eV), and by 0.1 at most, and had the right sign in 15 of the 15 of 0.2 eV or more. It missed 34 binding energies by 0.20 eV on average, or 0.05% (RPBE by 0.26 eV and PBEsol by 0.27 eV), and by 0.7 at most. In a change of those from one species or surface to another it missed by 0.29 eV, or 23% of the changes' mean size. That met our own marks. It had no case like this one, with such a species on this sort of substrate, so these values' errors may be larger. The scale of Ru and Al is set in a metallic crystal, and carries over to other materials less well. On such scales r²SCAN's binding energies of gases were off from measurements by -0.1 to +0.1 eV for Sn, -1.2 to -0.3 eV for Ti, -1.1 to -0.3 eV for Cr, +0.3 to +0.4 eV for Fe and +0.2 to +0.9 eV for Co (at most 0.3%), and no other element was tested. A distance between such a line and another element's has that error too, and shifts between like compounds should be surer. On the molecules by which we chose the PAW files, r²SCAN's shifts differed on average from those of all-electron PySCF, whose whole core relaxes, by 0.29 eV for S (6%; 6 molecules; 0.05 eV in the final-state part alone), 0.05 eV for C (1%; 10 molecules; 0.03 eV in the final-state part alone), 0.34 eV for Ru (5%; 3 molecules; 0.07 eV in the final-state part alone) and 0.15 eV for Al (6%; 6 molecules; 0.09 eV in the final-state part alone). In tests on Al, Cu or Ru, a line moved by 0.02 eV on average and 0.07 at most with the holes twice as far apart, at the same coverage (6 holes, in PBEsol); by 0.01 eV on average and 0.02 at most with a finer k-mesh (6 holes, in PBEsol); by 0.04 eV on average and 0.14 at most with a cutoff of 600 eV and exact projectors (6 holes, in r²SCAN). At the top of a tall species the holes' distance moved one by 0.11 eV. No thicker slab of a metal was tested. No shift of a surface species from a free molecule was checked against measurements, and such a one also has the error of the face's vacuum level. The lines are for this coverage, and include the field of the species in the other cells. In three PBEsol tests outside metals, a quarter of the coverage moved a line by 0.14 to 0.37 eV, or 14 to 27% of the species' change to the vacuum level. A line also depends on its structure: bonds 0.02 Å shorter moved one molecule's Hf 4f by 0.22 eV.", "not_calculated": "The lines of 2 further sorts of atom in or beside the species.", "substrate": {"about": "Its own lines are of a hole in a supercell of 128 atoms of the bulk crystal, at the slab's calculated lattice. The scales' crystals have lattices of their own, so even a pure metal's line can differ a little from the one that sets its scale.", "binding_energy_eV": {"Ru 3d5/2": {"r²SCAN": 278.67, "RPBE": 278.71, "PBEsol": 278.68}, "Al 2p3/2": {"r²SCAN": 71.62, "RPBE": 71.71, "PBEsol": 71.67}}, "clean_face's_work_function_eV": {"r²SCAN": 4.75, "RPBE": 4.58, "PBEsol": 4.8}, "work_function_with_the_species_in_r²SCAN_eV": 4.16}, "lines": [{"line": "S 2p3/2", "atom": "S1", "which_is": "S in C4H4S, bonded to C, and to 2 Ru and Al of the surface", "atoms_like_it_with_itself": 1, "bond_lengths_ang": {"C": [2.01], "surface Ru": [2.31, 2.33], "surface Al": [2.37]}, "height_over_the_clean_face's_outermost_heavy_atom_ang": 1.8, "binding_energy_eV": {"r²SCAN": 162.44, "RPBE": 162.49, "PBEsol": 162.58}, "shifts": [{"from": "free thiophene's S bonded to 2 C", "eV": {"r²SCAN": -2.66, "RPBE": -2.71, "PBEsol": -2.52}, "initial-state_part_in_r²SCAN_eV": 0.93, "final-state_part_in_r²SCAN_eV": -3.59}], "in_r²SCAN": {"bader_charge_without_and_with_the_hole_e": [-0.42, -0.41], "species'_gain_of_bader_electrons_with_the_hole": 0.95, "correction_for_the_hole's_images_already_included_eV": 0.0}}, {"line": "C 1s", "atom": "C2", "which_is": "C in C4H4S, bonded to H and C, and to Al and 2 Ru of the surface", "atoms_like_it_with_itself": 1, "bond_lengths_ang": {"H": [1.1], "C": [1.59], "surface Al": [2.01], "surface Ru": [2.12, 2.2]}, "height_over_the_clean_face's_outermost_heavy_atom_ang": 1.4, "binding_energy_eV": {"r²SCAN": 283.59, "RPBE": 283.69, "PBEsol": 283.85}, "shifts": [{"from": "free thiophene's C bonded to H, C and S", "eV": {"r²SCAN": -2.38, "RPBE": -2.36, "PBEsol": -2.17}, "initial-state_part_in_r²SCAN_eV": 0.98, "final-state_part_in_r²SCAN_eV": -3.36}], "in_r²SCAN": {"bader_charge_without_and_with_the_hole_e": [-0.66, -1.2], "species'_gain_of_bader_electrons_with_the_hole": 0.98, "correction_for_the_hole's_images_already_included_eV": 0.0}}, {"line": "C 1s", "atom": "C3", "which_is": "C in C4H4S, bonded to H, C and S, and to Al and Ru of the surface", "atoms_like_it_with_itself": 1, "bond_lengths_ang": {"H": [1.1], "C": [1.44], "S": [2.01], "surface Al": [2.12], "surface Ru": [2.37]}, "height_over_the_clean_face's_outermost_heavy_atom_ang": 1.8, "binding_energy_eV": {"r²SCAN": 284.43, "RPBE": 284.44, "PBEsol": 284.58}, "shifts": [{"from": "free thiophene's C bonded to H, C and S", "eV": {"r²SCAN": -1.54, "RPBE": -1.61, "PBEsol": -1.44}, "initial-state_part_in_r²SCAN_eV": 1.68, "final-state_part_in_r²SCAN_eV": -3.22}], "in_r²SCAN": {"bader_charge_without_and_with_the_hole_e": [-0.56, -1.22], "species'_gain_of_bader_electrons_with_the_hole": 0.87, "correction_for_the_hole's_images_already_included_eV": 0.0}}, {"line": "C 1s", "atom": "C4", "which_is": "C in C4H4S, bonded to H and 2 C, and to Al and Ru of the surface", "atoms_like_it_with_itself": 1, "bond_lengths_ang": {"H": [1.1], "C": [1.44, 1.59], "surface Al": [2.14], "surface Ru": [2.42]}, "height_over_the_clean_face's_outermost_heavy_atom_ang": 1.8, "binding_energy_eV": {"r²SCAN": 284.53, "RPBE": 284.54, "PBEsol": 284.67}, "shifts": [{"from": "free thiophene's C bonded to H and 2 C", "eV": {"r²SCAN": -1.17, "RPBE": -1.23, "PBEsol": -1.04}, "initial-state_part_in_r²SCAN_eV": 2.02, "final-state_part_in_r²SCAN_eV": -3.19}], "in_r²SCAN": {"bader_charge_without_and_with_the_hole_e": [-0.39, -1.2], "species'_gain_of_bader_electrons_with_the_hole": 0.86, "correction_for_the_hole's_images_already_included_eV": 0.0}}, {"line": "C 1s", "atom": "C5", "which_is": "C in C4H4S, bonded to H and 2 C, and to Ru of the surface", "atoms_like_it_with_itself": 1, "bond_lengths_ang": {"H": [1.09], "C": [1.44, 1.44], "surface Ru": [2.14]}, "height_over_the_clean_face's_outermost_heavy_atom_ang": 2.2, "binding_energy_eV": {"r²SCAN": 284.36, "RPBE": 284.36, "PBEsol": 284.46}, "shifts": [{"from": "free thiophene's C bonded to H and 2 C", "eV": {"r²SCAN": -1.34, "RPBE": -1.41, "PBEsol": -1.25}, "initial-state_part_in_r²SCAN_eV": 1.65, "final-state_part_in_r²SCAN_eV": -2.99}], "in_r²SCAN": {"bader_charge_without_and_with_the_hole_e": [-0.08, -1.22], "species'_gain_of_bader_electrons_with_the_hole": 0.92, "correction_for_the_hole's_images_already_included_eV": -0.01}}, {"line": "Ru 3d5/2", "atom": "Ru6", "which_is": "surface Ru bonded to 6 Al and 4 Ru, and to 3 C of the species", "atoms_like_it_with_itself": 1, "bond_lengths_ang": {"Al": [2.52, 2.56, 2.66, 2.74, 2.78, 2.81], "Ru": [2.93, 2.98, 3.13, 3.22], "species C": [2.14, 2.37, 2.42]}, "height_over_the_clean_face's_outermost_heavy_atom_ang": 0.3, "binding_energy_eV": {"r²SCAN": 279.23, "RPBE": 279.23, "PBEsol": 279.21}, "shifts": [{"from": "the substrate's own line", "eV": {"r²SCAN": 0.56, "RPBE": 0.52, "PBEsol": 0.53}, "initial-state_part_in_r²SCAN_eV": 0.71, "final-state_part_in_r²SCAN_eV": -0.15}], "in_r²SCAN": {"bader_charge_without_and_with_the_hole_e": [-0.98, -0.96], "correction_for_the_hole's_images_already_included_eV": 0.0}}, {"line": "Al 2p3/2", "atom": "Al7", "which_is": "surface Al bonded to 6 Ru and 3 Al, and to 2 C of the species", "atoms_like_it_with_itself": 1, "bond_lengths_ang": {"Ru": [2.38, 2.42, 2.49, 2.52, 2.56, 2.67], "Al": [2.77, 2.81, 2.95], "species C": [2.01, 2.14]}, "height_over_the_clean_face's_outermost_heavy_atom_ang": -0.3, "binding_energy_eV": {"r²SCAN": 71.99, "RPBE": 72.05, "PBEsol": 72.0}, "shifts": [{"from": "the substrate's own line", "eV": {"r²SCAN": 0.37, "RPBE": 0.34, "PBEsol": 0.33}, "initial-state_part_in_r²SCAN_eV": 0.33, "final-state_part_in_r²SCAN_eV": 0.04}], "in_r²SCAN": {"bader_charge_without_and_with_the_hole_e": [2.12, 1.04], "correction_for_the_hole's_images_already_included_eV": 0.0}}, {"line": "Ru 3d5/2", "atom": "Ru8", "which_is": "surface Ru bonded to 6 Al and 4 Ru, and to C and S of the species", "atoms_like_it_with_itself": 1, "bond_lengths_ang": {"Al": [2.63, 2.63, 2.64, 2.67, 2.74, 2.75], "Ru": [2.89, 2.96, 3.12, 3.14], "species C": [2.12], "species S": [2.33]}, "height_over_the_clean_face's_outermost_heavy_atom_ang": 0.2, "binding_energy_eV": {"r²SCAN": 279.32, "RPBE": 279.32, "PBEsol": 279.28}, "shifts": [{"from": "the substrate's own line", "eV": {"r²SCAN": 0.65, "RPBE": 0.61, "PBEsol": 0.6}, "initial-state_part_in_r²SCAN_eV": 0.66, "final-state_part_in_r²SCAN_eV": -0.01}], "in_r²SCAN": {"bader_charge_without_and_with_the_hole_e": [-0.92, -0.93], "correction_for_the_hole's_images_already_included_eV": 0.0}}, {"line": "Al 2p3/2", "atom": "Al9", "which_is": "surface Al bonded to 6 Ru and 3 Al, and to C and S of the species", "atoms_like_it_with_itself": 1, "bond_lengths_ang": {"Ru": [2.41, 2.44, 2.56, 2.56, 2.59, 2.63], "Al": [2.8, 2.82, 2.94], "species C": [2.12], "species S": [2.37]}, "height_over_the_clean_face's_outermost_heavy_atom_ang": -0.2, "binding_energy_eV": {"r²SCAN": 72.18, "RPBE": 72.23, "PBEsol": 72.18}, "shifts": [{"from": "the substrate's own line", "eV": {"r²SCAN": 0.57, "RPBE": 0.52, "PBEsol": 0.51}, "initial-state_part_in_r²SCAN_eV": 0.54, "final-state_part_in_r²SCAN_eV": 0.03}], "in_r²SCAN": {"bader_charge_without_and_with_the_hole_e": [2.1, 0.94], "correction_for_the_hole's_images_already_included_eV": 0.0}}], "agreement_of_the_functionals": {"shifts_whose_sign_they_agree_on": 9, "shifts_whose_sign_they_disagree_on": 0, "their_mean_span": "0.12 eV, or 10% of the shifts' mean size"}, "clean_face's_top_atoms'_binding_energies_in_r²SCAN_eV": ["Ru bonded to 6 Al and 4 Ru, 0.0 Å deep: 278.53", "Al bonded to 6 Ru and 4 Al, 0.0 Å deep: 71.71", "Al bonded to 8 Ru and 6 Al, 2.1 Å deep: 71.68", "Ru bonded to 8 Al and 6 Ru, 2.1 Å deep: 278.81"], "structure": {"about": "In Å, with z along the outward normal. The atoms with lines are numbered, and the rest of the species and the slab's nearest atoms follow.", "cell_ang": [[11.907, 0.0, 0.0], [-5.954, 8.42, 0.0], [0.0, 0.0, 20.0]], "atoms": ["S1 0.00 0.00 0.00", "C2 -2.98 0.25 -0.34", "C3 -0.27 1.99 0.00", "C4 -2.79 1.78 0.03", "C5 -1.57 2.40 0.48", "Ru6 -1.61 3.26 -1.48", "Al7 -3.11 1.32 -2.03", "Ru8 -1.57 -0.80 -1.53", "Al9 -0.05 1.29 -1.99", "H -1.63 3.12 1.30", "H -3.67 2.18 0.54", "H -3.26 -0.25 0.59", "H 0.58 2.41 0.54", "Ru -4.46 -0.74 -1.62", "Ru 1.39 -0.83 -1.65", "Ru -4.58 1.29 -3.90", "Ru 1.42 1.27 -3.89", "Ru -1.57 1.27 -3.89", "Ru 1.36 3.41 -1.71", "Ru -4.53 3.43 -1.74", "Al -3.07 -2.96 -1.78", "Al -0.10 -2.98 -1.78", "Al -3.02 5.50 -1.76", "Al -0.07 -0.85 -3.82", "Al -0.09 5.52 -1.75", "Al -3.08 -0.84 -3.83", "Al -3.06 3.41 -3.85", "Al -0.08 3.40 -3.83", "Al 2.88 1.28 -1.78", "Al -6.05 1.30 -1.78", "Ru -1.58 -2.91 -3.83", "Ru -1.56 5.47 -3.83"]}, "run_times": ["the ground state of a slab in VASP, in PBEsol and then RPBE and then r²SCAN (73 atoms): 7,658 s on 16 vCPUs (AMD EPYC).", "a core hole of a slab in VASP, in PBEsol and then RPBE and then r²SCAN, 9 runs (73 atoms): 547 to 1,378 s each on 16 vCPUs (AMD EPYC, Intel Xeon)."]}